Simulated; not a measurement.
{"reaction": "[Cr(C₆H₄O₂)(H₂O)₄]⁺ ⇌ [Cr(C₆H₄O₂)(OH)(H₂O)₃] + H⁺", "what": "Loss of a proton from Cr(III) with 1 × catecholate, at a net charge of +1", "ligand": {"name": "catecholate", "as_a_neutral_molecule": "C₆H₆O₂", "SMILES_without_its_movable_protons,_and_with_its_donors_numbered": "[O-:1]c1ccccc1[O-:2]"}, "about": "An equilibrium in water at 25 °C and infinite dilution, of the sort that decides what wet etches, cleans and polishes dissolve and keep in solution. A complex here has one central atom, and is given in its lowest form found, with whatever number of bound waters that has. Ions and ligands are crossed to fill series, so many of these species would really precipitate, polymerise or react further, or form too slowly to be seen, and none of that is considered.", "series": ["Loss of a proton from M(III) with 1 × catecholate, at a net charge of +1", "Loss of a proton from Cr(III) with 1 × L, at a net charge of +1", "Loss of a proton from Cr(III) with n × catecholate, at a net charge of +3 − 2n", "Loss of a proton from Cr(III) with 1 × catecholate, at a net charge of q"], "method": {"solvent": "There are two models of the water, both inside a continuum. The fuller one gives each solute 12 explicit outer waters, beyond any that are bound to its centre. The other has no outer waters. The continuum has no hydrogen bonds, and hydrates small or highly charged ions too weakly, so without outer waters a reaction that neutralises charge is often too favourable by many powers of ten.", "structures": "The learned potential OrbMol-v2, with a cheap continuum and corrections from DFT, searched the number of bound waters, the donors, the protons' places, the shape and the conformation. The lowest forms were then relaxed in B3LYP-D4 by PySCF, in C-PCM water with SMD's radii, with def2-SVP on H to F, def2-TZVP on heavier atoms (less the main groups' f functions), and diffuse functions on N, chalcogens and halogens. They were ranked by their free energy in ωB97M-V, the main method, less 8 kJ/mol for each bound water, which is our estimate of its gain from outer waters. The lowest was given outer waters, as were any close second and any likely form with one or two more bound waters, which may last only among outer ones. The lowest of those was then taken, by that method and the potential's vibrations, or by DFT's own where those were in doubt. It's used in every method. The model with no outer waters uses the form from which that cluster was begun, which needn't be its own lowest. Except under its clusters, a species is described below as it is with no outer waters.", "outer_waters": "The learned potential searched about 250 arrangements of the outer waters on that form, and B3LYP-D4 relaxed the whole of the likeliest cluster in which the solute keeps its protons and ligands. Its vibrations are from one-sided differences of DFT's forces, less the potential's estimate of their anharmonic error. A solute X has the chemical potential of X(H₂O)₁₂, less that of (H₂O)₁₂ at a twelfth of the liquid's concentration. One minimum so stands for the liquid's many arrangements. Bound waters may come off as it relaxes, which leaves more than 12 outer ones, and those further ones are subtracted at water's own chemical potential. The solute's conformation isn't searched again among the waters, so it may keep an inner hydrogen bond that they would really open. A free ligand, or an ion with only water's ligands, usually has the mean of two or three independent searches. Any CCSD(T) value with outer waters is ωB97M-V's, plus what CCSD(T) changes in the reaction without them, in which each proton is for this counted as H₃O⁺ less H₂O. There is none if a species has another form among the waters.", "free_energies": "All methods share the terms for nuclear motion: a rigid rotor with B3LYP-D4's unscaled harmonic vibrations, from differences of its forces, with Grimme's free-rotor entropy for modes under about 100 cm⁻¹. Small imaginary wavenumbers, which waters' nearly free turns often give, count as real. The terms include the spin's multiplicity and the symmetry number, which for a complex and its clusters is that of its donors on the nearest ideal polyhedron, halved if it's chiral and its ligand isn't. A linear complex has the whole molecule's, if that is larger. Other forms, conformers and orbital degeneracy aren't counted. Solutes are at 1 mol/L, and water is the pure liquid.", "energies": "Final energies are single points by PySCF, in the def2-TZVPD basis with density fitting, in SMD's continuum of water at 25 °C, with SMD18's radii for Br and I and at least 2 Å for each metal. Elements past Kr have def2's scalar-relativistic core potentials, and there is no other relativity, no spin–orbit coupling and no counterpoise correction. The second continuum is C-PCM, with 1.2 times the van der Waals radii (1.32 Å for H, and at least 2.4 Å for metals) and no surface tensions. The values in a vacuum are on the same structures. There most ions with two or more negative charges don't bind their last electrons, which only the basis holds in. Open shells are unrestricted. Several fillings of the centre's open shell were tried where its levels lie close.", "water": "With outer waters, a water molecule's chemical potential is the step from (H₂O)₁₂ to (H₂O)₁₃, by the means of about 16 searches of each. Without them, it's that of one molecule in the continuum, at 55.34 mol/L.", "protons": "With outer waters, the proton's chemical potential is calculated, as the step from (H₂O)₁₂ to H⁺(H₂O)₁₂. Without them it isn't calculated: its hydration free energy is −1112.5 kJ/mol, which Tissandier and colleagues derived from measurements (as given by Kelly, Cramer and Truhlar, J. Phys. Chem. B 111, 408).", "properties": "Charges, spins and Wiberg's bond orders are of ωB97M-V's orbitals in SMD, in intrinsic atomic orbitals that are built on the free atoms' Hartree–Fock orbitals. The frontier levels are that calculation's too, where the lowest empty one is often a diffuse state, and the dipole is about the centre of mass.", "tests": "Of 464 species that were searched again with twice the starts, 13 came out over 14 kJ/mol lower with outer waters, which is 2.5 powers of ten in a constant, and 13 as much higher. The largest fall was 25 kJ/mol. Of 925 searches of outer waters on ions that had several, 1 ended over 25 kJ/mol above their middle one, or the lower of two. Such a stray is left out, but wouldn't be noticed in a complex with a ligand, which nearly always has only one. In 189 reactions with no outer waters, ωB97M-V/def2-QZVPPD was 2.9 kJ/mol from the main method on average (4.2% of their free energies' mean size). In 189 reactions with no outer waters, ωB97M-V by Psi4 was 0.9 kJ/mol from the main method on average (1.3% of their free energies' mean size).", "runs": "The runs below include those on rival forms, whose warnings needn't apply to the forms that are used."}, "results": [{"model": "with 12 outer waters", "equation": "[Cr(C₆H₄O₂)(H₂O)₄]⁺ ⇌ [Cr(C₆H₄O₂)(OH)(H₂O)₃] + H⁺", "known_error": "Against 183 pKa values of complexes and oxoacids that were measured, or follow from measured constants, ωB97M-V's values with 12 outer waters were 1.6 powers of ten off on average (26% of their mean size), with a mean error of −0.3. The other methods' average misses were: PBE0-D3(BJ) 2.2, r²SCAN-D4 2.6, CCSD(T) 2.1 (on 81). Between like-charged cases that differ only in the ion or the ligand, the 1548 changes were off by 55% of their measured mean size, and 90% of the 1221 of a power of ten or more had the right sign. Within one oxidation state, the 563 changes were off by 80% of their measured mean size, and 85% of the 362 of a power of ten or more had the right sign. The check of ωB97M-V, whose marks were 2 powers of ten, 50% and 85%, was missed. For the 50 with this case's charges, the mean error was −0.1, with a standard deviation of 2.5. For the 7 with this ion, the mean error was −0.6, with a standard deviation of 1.5. Too few have this ligand to give an error for those.", "scatter": "Independent searches of one solute's outer waters scatter by about 6 kJ/mol, which here is a standard deviation of about 1.4 in the value.", "pKa": {"ωB97M-V": 6.3, "PBE0-D3(BJ)": 5.6, "r²SCAN-D4": 4.8}, "agreement": "The 3 methods agree in sign, and span 1.5, or 24% of ωB97M-V's value. They share the structures and the model of the water, whose errors aren't in that spread."}, {"model": "with no outer waters", "equation": "[Cr(C₆H₄O₂)(H₂O)₄]⁺ ⇌ [Cr(C₆H₄O₂)(OH)(H₂O)₃] + H⁺", "known_error": "Against 184 pKa values of complexes and oxoacids that were measured, or follow from measured constants, ωB97M-V's values with no outer waters were 3.7 powers of ten off on average (61% of their mean size), with a mean error of −1.6. The other methods' average misses were: PBE0-D3(BJ) 3.7, r²SCAN-D4 3.6, LC-ωPBE-D3(BJ) 3.8, CCSD(T) 4.3 (on 98). Between like-charged cases that differ only in the ion or the ligand, the 1583 changes were off by 91% of their measured mean size, and 87% of the 1256 of a power of ten or more had the right sign. Within one oxidation state, the 564 changes were off by 118% of their measured mean size, and 85% of the 363 of a power of ten or more had the right sign. The check of ωB97M-V, whose marks were 2 powers of ten, 50% and 85%, was missed. For the 50 with this case's charges, the mean error was −2.6, with a standard deviation of 3.1. For the 7 with this ion, the mean error was −4.5, with a standard deviation of 3.0. Too few have this ligand to give an error for those.", "pKa": {"ωB97M-V": 3.4, "PBE0-D3(BJ)": 5.9, "r²SCAN-D4": 4.4, "LC-ωPBE-D3(BJ)": 6.2}, "agreement": "The 4 methods agree in sign, and span 2.8, or 82% of ωB97M-V's value. They share the structures and the model of the water, whose errors aren't in that spread.", "in_another_continuum": {"ωB97M-V in C-PCM": 1.9}}], "free_energy's_parts_kJ_per_mol": {"ωB97M-V energy in a vacuum": 994.9, "ωB97M-V SMD solvation": 190.3, "the protons' cited hydration": -1112.5, "B3LYP-D4 nuclear motion, with spin and symmetry": -53.4, "total with no outer waters": 19.3, "ωB97M-V change to the model with outer waters": 16.8, "total with 12 outer waters": 36.1}, "species": [{"species": "[Cr(C₆H₄O₂)(H₂O)₄]⁺", "spin": "quartet", "spins_tried": ["quartet"], "ωB97M-V_⟨S²⟩": 3.768, "coordination_number": 6, "shape": "octahedral", "opposite_each_other": ["H₂O and H₂O", "H₂O and phenolic O of C₆H₄O₂", "H₂O and phenolic O of C₆H₄O₂"], "bonds_to_the_centre": [{"donor": "phenolic O of C₆H₄O₂", "B3LYP-D4_lengths_Å": [1.899, 1.9], "ωB97M-V_bond_orders": [0.58, 0.58]}, {"donor": "H₂O", "B3LYP-D4_lengths_Å": [2.044, 2.045, 2.067, 2.076], "ωB97M-V_bond_orders": [0.31, 0.31, 0.27, 0.26]}], "ωB97M-V_charges_e": {"Cr": 1.53, "C₆H₄O₂": -1.22, "H₂O, on average": 0.17}, "ωB97M-V_spin_on_the_centre": 2.9, "most_positive_proton": {"on": "O", "ωB97M-V_charge_e": 0.445, "B3LYP-D4_bond_length_Å": 0.972}, "ωB97M-V_levels_eV": {"highest filled": -7.617, "lowest empty": 0.444}, "ωB97M-V_dipole_D": 18.82, "ωB97M-V_SMD_solvation_energy_kJ_per_mol": -393.7, "B3LYP-D4_zero_point_energy_kJ_per_mol": 492.1, "symmetry_number": 2, "searched": {"relaxations by the learned potential": 528, "constitutions ranked by DFT": 36, "forms that DFT began to relax": 14}, "B3LYP-D4_harmonic_wavenumbers_cm⁻¹": "31i 39 60 100 103 111 130 145 159 164 175 180 210 243 302 312 326 365 383 397 408 432 448 464 522 527 535 562 577 638 655 661 664 687 717 756 762 817 868 871 946 989 1035 1104 1144 1209 1276 1280 1371 1476 1506 1578 1581 1584 1588 1627 1627 3171 3178 3186 3194 3722 3724 3732 3736 3794 3796 3806 3810", "B3LYP-D4_atoms_Å": "Cr 0.000 0.000 0.000; O -1.779 0.470 -0.474; C -2.454 0.995 0.574; C -3.776 1.441 0.517; C -4.376 1.970 1.673; C -3.658 2.052 2.870; C -2.327 1.605 2.933; C -1.726 1.077 1.789; O -0.453 0.619 1.737; H -4.327 1.372 -0.425; H -5.410 2.320 1.629; H -4.130 2.465 3.765; H -1.755 1.663 3.863; O 1.938 -0.497 0.554; O -0.496 -1.919 0.498; O 0.752 1.837 -0.492; O 0.410 -0.605 -1.933; H 2.186 -1.436 0.524; H -1.005 -2.412 -0.170; H -0.355 -0.809 -2.499; H 0.671 2.093 -1.427; H -0.996 -1.999 1.329; H 2.661 -0.009 0.125; H 0.389 2.578 0.023; H 1.047 -1.329 -2.060", "its_clusters_with_outer_waters": [{"hydrogen_bonds_given_to_the_outer_waters": 8, "hydrogen_bonds_taken_from_them": 5, "ωB97M-V_charge_on_them_e": 0.39, "B3LYP-D4_bonds_to_the_centre_Å": {"phenolic O of C₆H₄O₂": [1.95, 1.952], "H₂O": [2.006, 2.015, 2.034, 2.049]}, "ωB97M-V_chemical_potential_less_that_with_no_outer_waters_kJ_per_mol": -52.8}], "the_first_cluster's_B3LYP-D4_atoms_Å": "Cr 0.000 0.000 0.000; O -1.867 0.158 -0.547; C -2.614 0.739 0.421; C -3.956 1.089 0.260; C -4.653 1.675 1.329; C -4.011 1.908 2.549; C -2.661 1.558 2.717; C -1.964 0.976 1.658; O -0.660 0.599 1.735; H -4.446 0.900 -0.698; H -5.703 1.949 1.201; H -4.557 2.364 3.379; H -2.146 1.732 3.665; O 1.893 -0.174 0.669; O -0.263 -1.953 0.505; O 0.261 1.916 -0.534; O 0.579 -0.630 -1.861; H 2.279 -1.092 0.638; H -1.066 -2.329 0.041; H -0.136 -0.502 -2.534; H 0.250 2.157 -1.504; H -0.393 -2.069 1.475; H 2.581 0.440 0.274; H 0.933 2.483 -0.071; H 0.909 -1.582 -1.902; O 3.661 1.486 -0.389; H 3.379 1.425 -1.330; H 3.238 2.298 -0.036; O -2.430 -2.518 -0.911; H -2.468 -1.535 -0.925; H -2.092 -2.765 -1.803; O 1.775 -3.441 2.966; H 1.362 -4.318 2.963; H 1.034 -2.811 3.110; O 2.040 3.359 0.858; H 1.727 3.040 1.749; H 1.943 4.323 0.860; O -1.571 0.290 -3.214; H -1.955 0.308 -2.303; H -2.202 -0.184 -3.775; O 0.201 2.460 -3.146; H 1.073 2.048 -3.324; H -0.452 1.764 -3.374; O 2.840 -2.681 0.605; H 2.472 -3.040 1.457; H 3.802 -2.780 0.665; O 0.993 2.265 3.082; H 1.616 1.710 3.575; H 0.385 1.628 2.625; O 2.588 1.004 -2.910; H 3.128 0.572 -3.589; H 1.970 0.315 -2.576; O -0.332 -1.628 3.228; H -1.128 -1.830 3.741; H -0.460 -0.714 2.865; O 1.639 -3.036 -1.848; H 2.076 -3.022 -0.963; H 0.979 -3.744 -1.793; O -1.397 -3.131 -3.417; H -0.477 -2.824 -3.435; H -1.342 -4.078 -3.618"}, {"species": "[Cr(C₆H₄O₂)(OH)(H₂O)₃]", "spin": "quartet", "spins_tried": ["quartet"], "ωB97M-V_⟨S²⟩": 3.77, "coordination_number": 6, "shape": "octahedral", "opposite_each_other": ["H₂O and OH", "H₂O and phenolic O of C₆H₄O₂", "H₂O and phenolic O of C₆H₄O₂"], "bonds_to_the_centre": [{"donor": "phenolic O of C₆H₄O₂", "B3LYP-D4_lengths_Å": [1.927, 1.927], "ωB97M-V_bond_orders": [0.52, 0.52]}, {"donor": "OH", "B3LYP-D4_lengths_Å": [1.894], "ωB97M-V_bond_orders": [0.61]}, {"donor": "H₂O", "B3LYP-D4_lengths_Å": [2.101, 2.102, 2.132], "ωB97M-V_bond_orders": [0.24, 0.24, 0.22]}], "ωB97M-V_charges_e": {"Cr": 1.5, "C₆H₄O₂": -1.31, "H₂O, on average": 0.14, "OH": -0.61}, "ωB97M-V_spin_on_the_centre": 2.9, "most_positive_proton": {"on": "O", "ωB97M-V_charge_e": 0.437, "B3LYP-D4_bond_length_Å": 0.972}, "ωB97M-V_levels_eV": {"highest filled": -7.372, "lowest empty": 0.59}, "ωB97M-V_dipole_D": 15.17, "ωB97M-V_SMD_solvation_energy_kJ_per_mol": -203.4, "B3LYP-D4_zero_point_energy_kJ_per_mol": 457.4, "symmetry_number": 1, "searched": {"relaxations by the learned potential": 176, "constitutions ranked by DFT": 16, "forms that DFT began to relax": 9}, "other_forms": [{"form": "[Cr(C₆H₅O₂)(OH)₂(H₂O)₃]", "spin": "quartet", "shape": "octahedral", "donors": {"phenolic O of C₆H₅O₂": 1, "H₂O": 3, "OH": 2}, "the_ligands'_movable_protons_are_on": {"phenolic O": 1}, "free_energy_above_it_with_no_outer_waters_kJ_per_mol": {"ωB97M-V": 26.7, "PBE0-D3(BJ)": 26.5, "r²SCAN-D4": 25.6, "LC-ωPBE-D3(BJ)": 29.8}}], "B3LYP-D4_harmonic_wavenumbers_cm⁻¹": "40 65 100 101 124 130 141 144 159 164 179 188 212 252 289 298 319 327 366 376 438 462 467 480 521 554 554 578 604 618 638 643 646 749 754 761 814 867 869 939 982 1036 1104 1142 1217 1280 1281 1370 1474 1510 1573 1577 1588 1622 1623 3165 3172 3180 3190 3738 3738 3740 3800 3812 3814 3814", "B3LYP-D4_atoms_Å": "Cr 0.000 0.000 0.000; O -1.588 -0.957 -0.524; C -1.772 -0.920 -1.859; C -2.869 -1.482 -2.517; C -2.962 -1.399 -3.918; C -1.963 -0.756 -4.654; C -0.859 -0.181 -4.000; C -0.758 -0.260 -2.608; O 0.261 0.257 -1.891; H -3.645 -1.984 -1.931; H -3.822 -1.841 -4.428; H -2.035 -0.696 -5.743; H -0.072 0.328 -4.565; O -0.299 -0.484 2.022; O 1.133 -1.806 -0.029; O -0.835 1.666 0.336; O 1.856 0.886 0.433; H 2.432 0.426 1.066; H -1.437 1.935 -0.374; H -0.614 0.260 2.562; H 0.580 -2.600 -0.121; H 1.771 -1.853 -0.761; H 0.454 -0.865 2.504; H 1.789 1.802 0.751", "its_clusters_with_outer_waters": [{"hydrogen_bonds_given_to_the_outer_waters": 7, "hydrogen_bonds_taken_from_them": 7, "ωB97M-V_charge_on_them_e": 0.02, "B3LYP-D4_bonds_to_the_centre_Å": {"phenolic O of C₆H₄O₂": [1.963, 1.963], "OH": [1.926], "H₂O": [2.047, 2.053, 2.116]}, "ωB97M-V_chemical_potential_less_that_with_no_outer_waters_kJ_per_mol": -43.0}], "the_first_cluster's_B3LYP-D4_atoms_Å": "Cr 0.000 0.000 0.000; O -1.522 -0.970 -0.772; C -1.517 -0.907 -2.127; C -2.547 -1.407 -2.927; C -2.457 -1.295 -4.324; C -1.343 -0.690 -4.913; C -0.304 -0.187 -4.113; C -0.390 -0.292 -2.723; O 0.566 0.159 -1.873; H -3.411 -1.878 -2.452; H -3.265 -1.685 -4.949; H -1.276 -0.605 -6.000; H 0.572 0.288 -4.562; O -0.699 -0.390 1.890; O 1.088 -1.797 0.253; O -0.898 1.704 0.018; O 1.728 0.919 0.601; H 2.038 0.759 1.537; H -1.627 1.799 -0.628; H -1.036 0.423 2.348; H 0.476 -2.573 0.144; H 1.782 -1.876 -0.451; H -0.071 -0.855 2.493; H 1.625 1.906 0.551; O -0.964 -3.519 -0.083; H -1.389 -2.652 -0.301; H -1.354 -3.790 0.763; O 2.466 0.764 3.156; H 2.018 -0.064 3.418; H 1.873 1.507 3.405; O 0.855 3.058 3.295; H 1.029 3.816 3.872; H 0.997 3.381 2.374; O -4.001 -0.109 0.018; H -4.005 0.198 0.953; H -3.102 -0.486 -0.141; O 0.951 3.504 0.580; H 1.303 3.983 -0.209; H 0.151 2.995 0.268; O 2.001 4.560 -1.719; H 1.379 5.074 -2.256; H 2.065 3.677 -2.167; O 2.746 -1.480 -1.856; H 2.029 -0.829 -2.051; H 2.686 -2.144 -2.559; O -3.223 1.939 -1.665; H -3.616 1.244 -1.081; H -2.989 1.460 -2.475; O 2.206 2.085 -2.832; H 3.095 1.729 -2.685; H 1.593 1.398 -2.460; O -1.633 2.039 2.539; H -1.427 2.060 1.558; H -0.868 2.480 2.968; O 1.305 -1.782 3.060; H 1.164 -2.621 3.524; H 1.486 -2.011 2.124; O -4.104 0.854 2.648; H -4.076 0.131 3.293; H -3.239 1.313 2.746"}], "run_times": ["a search by a learned potential (OrbMol-v2, with a cheap continuum), with single points by B3LYP-D4 in C-PCM water in PySCF, 2 runs (3 to 28 atoms): 18 to 788 s each on 8 vCPUs (AMD EPYC).", "relaxation of the likeliest forms by B3LYP-D4 in C-PCM water, in PySCF, 3 runs (27 to 28 atoms): 1,266 to 1,479 s each on 16 vCPUs (AMD EPYC, Intel Xeon).", "a search by a learned potential (OrbMol-v2, with a cheap continuum), with single points and forces by B3LYP-D4 in C-PCM water in PySCF, 3 runs (28 to 30 atoms): 1,193 to 1,390 s each on 8 vCPUs (AMD EPYC).", "relaxation of the likeliest forms by B3LYP-D4 in C-PCM water, in PySCF (3 atoms): 17 s on 4 vCPUs (AMD EPYC).", "vibrations by B3LYP-D4 in C-PCM water, in PySCF (3 atoms): 5 s on 4 vCPUs (AMD EPYC).", "def2-TZVPD single points in PySCF, in four functionals in SMD water, and in ωB97M-V also in C-PCM and a vacuum, 7 runs (3 to 25 atoms): 11 to 1,932 s each on 4 vCPUs (AMD EPYC).", "def2-TZVPD single points in PySCF, in four functionals in SMD water, and in ωB97M-V also in C-PCM and a vacuum, 2 runs (27 to 28 atoms): 1,107 to 1,168 s each on 8 vCPUs (AMD EPYC).", "vibrations by B3LYP-D4 in C-PCM water, in PySCF, 3 runs (24 to 27 atoms): 1,069 to 1,305 s each on 16 vCPUs (AMD EPYC).", "a search of outer waters by a learned potential (OrbMol-v2, with a cheap continuum), 2 runs (60 to 61 atoms): 1,415 to 1,918 s each on 32 vCPUs (AMD EPYC).", "relaxation with outer waters by B3LYP-D4 in C-PCM water, in PySCF, 2 runs (60 to 61 atoms): 1,068 to 1,394 s each on 32 vCPUs (AMD EPYC).", "vibrations with outer waters by B3LYP-D4 in C-PCM water, in PySCF, 10 runs (60 to 61 atoms): 1,741 to 2,827 s each on 32 vCPUs (AMD EPYC, Intel Xeon).", "def2-TZVPD single points in PySCF, in three functionals in SMD water, 2 runs (60 to 61 atoms): 1,446 to 2,319 s each on 32 vCPUs (AMD EPYC, Intel Xeon)."]}